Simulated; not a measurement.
{"formula": "BaSrAg2Se2F2", "space_group": "P4mm", "property": "surface energy and band edges", "of": {"face": "(0 0 1)", "terminations": ["half a plane of Ba, with 2 F at 1.57 Å beneath it as cut", "half a plane of Ba, with Se at 1.52 Å beneath it as cut"]}, "method": {"name": "r²SCAN on a slab", "program": "dft", "known_error": "We haven't tested such a face's values against measurement."}, "notes": ["The surface stress is rough: in our test on one face of a metal, it went from 0.8 to 1.9 N/m with the mesh and the thickness.", "The cut leaves half of one plane on each side, and a face that ends in a whole plane can have very different values.", "The cut breaks 11.0 Ba–F (2.65 Å) and 11.0 Ba–Se (3.37 Å) bonds per nm², for the two new faces together.", "The slab's two sides differ, so its energy and stress are their means, and any pair of numbers is in the order of the terminations.", "The slab is bare and stoichiometric. A learned potential (PET-OMat) chose its cut and starting positions, from which r²SCAN relaxed it, with its middle held. A reconstruction may have been missed.", "The remaining notes are on the crystal's structure and ground state.", "r²SCAN puts Cu's and Ag's filled d levels too high, so such a compound's gap is typically 0.6 to 1.1 eV too narrow, and can close."], "caution": "Some of these results are doubtful; see the notes after them.", "values": {"mean_surface_energy_J_per_m2": 0.88, "ionisation_energy_eV": null, "electron_affinity_eV": null, "mean_tensile_surface_stress_averaged_over_directions_N_per_m": 0.0, "outer_atoms_move_out_from_slab_middle_A": [{"Ba": -0.35}, {"Ba": -0.58}]}, "structure": {"cell": {"a": 4.256, "c": 9.424}, "sites": [["Ag", "2c", 0.5, 0, 0], ["Ba", "1a", 0, 0, 0.3513], ["Sr", "1b", 0.5, 0.5, 0.6582], ["Se", "1a", 0, 0, 0.8124], ["Se", "1b", 0.5, 0.5, 0.1905], ["F", "2c", 0.5, 0, 0.5182]], "relaxed_in": "r²SCAN", "starting_structure": "a calculated one from the Open Quantum Materials Database", "slab": {"atoms": 48, "thickness_A": 28.3, "surface_cell": {"a": 6.02, "b": 6.02, "gamma": 90.0}}}, "ground_state": {"method": "r²SCAN", "program": "dft", "energy_above_hull_meV_per_atom": 7, "magnetic_order": "none"}, "notes_on_the_results": {"notes": ["Those differ slightly, which adds to the error of any difference between the runs, and can by itself fail a check.", "The slab holds its electrons so weakly that some spill across the vacuum. So its levels are unreliable, and aren't given as values.", "The slab has next to no gap, because its faces have states of their own or charge passes between them. Moments or a larger reconstruction could open a gap and lower the energy.", "Another cut of this face, which the learned potential puts about as low or lower, wasn't calculated to the end or failed a check."]}, "run_times": {"this_property": ["The learned potential PET-OMat, first guess at the structure, which DFT may not use (8 atoms): 10 s on 4 vCPUs (AMD EPYC).", "The learned potential PET-OMat, screening and relaxations of candidate slabs, 5 runs (at most 128 atoms): from 26 s (1 face) to 5.6 min (12 faces) on 16 vCPUs (AMD EPYC), summing to 9.8 min.", "r²SCAN single point, 9 runs: from 21 s (16 atoms, 567 k-points) to 2.2 min (48 atoms, 81 k-points, cell with vacuum) on 16 vCPUs (AMD EPYC), summing to 7.0 min.", "r²SCAN single point, 7 runs: from 12 s (8 atoms, 70 k-points) to 50 s (24 atoms, 15 k-points, cell with vacuum) on 4 vCPUs (AMD EPYC), summing to 2.6 min.", "r²SCAN relaxation in a fixed cell, 2 runs (8 k-points, cell with vacuum): 22 s (24 atoms, 6 steps) and 42 s (40 atoms, 7 steps) on 16 vCPUs (AMD EPYC).", "r²SCAN single point with band energies (40 atoms, 15 k-points, bands at 21 k-points, cell with vacuum): 58 s on 16 vCPUs (AMD EPYC).", "r²SCAN single point with band energies, 2 runs (8 atoms, bands at 1 k-point): 10 s (64 k-points) and 10 s (75 k-points) on 4 vCPUs (AMD EPYC).", "HSE06 single point (8 atoms, 64 k-points): 14 s on 16 vCPUs (AMD EPYC).", "HSE06 single point (24 atoms, 6 k-points, cell with vacuum): 59 s on 16 vCPUs (AMD EPYC).", "r²SCAN single point, 4 runs (cell with vacuum): from 79 s (32 atoms, 81 k-points) to 3.9 min (48 atoms, 81 k-points) on 16 vCPUs (AMD EPYC), summing to 10 min.", "r²SCAN relaxation in a fixed cell, 3 runs (cell with vacuum): from 1.7 min (32 atoms, 9 k-points, 4 steps) to 12 min (48 atoms, 36 k-points, 4 steps) on 16 vCPUs (AMD EPYC), summing to 16 min.", "r²SCAN single point with band energies (48 atoms, 81 k-points, bands at 10 k-points, cell with vacuum): 5.1 min on 16 vCPUs (AMD EPYC).", "Together these used 14 vCPU-hours.", "These runs were for 7 cuts of its faces together."]}}